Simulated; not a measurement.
{"series": "Core levels after adsorption of the compounds MBr4 on hydroxylated α-Al₂O₃(0001), with 15.3 bridging OH per nm²", "what_changes": "the central atom M", "about": "These values are gathered from the members' own records, and the series may have further members that aren't given here. A pair of members is compared in the methods that have both. The methods disagree on it if two put it in opposite orders, each by more than any stated margin, and it's otherwise too close to tell if one is within that margin. Signs are counted likewise. A percentage is null where the mean size is within the margin. Agreement between methods doesn't show that they're right.", "quantities": [{"quantity": "shift of the named atom's line from the free molecule's, in eV", "methods_and_checks": ["Plane-wave PAW DFT in VASP 6.6.1, as the difference of total energies with and without a core hole, corrected on a surface for the hole's periodic images. Each functional takes the same structure, which r²SCAN+rVV10 in our DFT code relaxed, mostly from a learned potential's proposal. Each element's binding energies are tied to one measured line, so the functionals' agreement on their size shows little, and it's their changes between members that test them. The runs have a frozen core, and on our test molecules r²SCAN's 2p shifts of Al, Si, P and S were on average 6 to 7% larger than all-electron PySCF's, by up to 0.6 eV, and some metals' were off by as large a share or more. A small shift whose initial- and final-state parts nearly cancel can be off by a larger one. A member with unlike atoms of an element gives the sort that its note names. Unless the quantity names an element, that atom can be of another element from one member to the next, as the one that binds comes first. Outside metals each face has its own zero, its vacuum level, so a change of binding energy between faces includes that of their potentials, and spectra wouldn't show it as it stands. Members can differ in their site and coverage, and their own records have the known errors."], "members": [{"member": "TiBr4", "note": "2p3/2 of Ti in TiBr4, bonded to 4 Br, and to 3 O of the surface; counted from free TiBr4's Ti bonded to 4 Br; its own record has a doubt; its sort is unchecked against measurements. Its energy was slow to settle, probably as electrons drifted into a level that the hole pulls down, so every functional's value may include some or all of that transfer. Its values, but for PBEsol's, are from a second start, which stops sooner, with less transfer of electrons, and where a transfer is real the first may be the better.", "r²SCAN": -2.28, "HSE06": -2.19, "PBEsol": -2.31}, {"member": "ZrBr4", "note": "3d5/2 of Zr in ZrBr4, bonded to 4 Br, and to 3 O of the surface; counted from free ZrBr4's Zr bonded to 4 Br; its sort is unchecked against measurements", "r²SCAN": -2.46, "HSE06": -2.44, "PBEsol": -2.48}, {"member": "HfBr4", "note": "4f7/2 of Hf in HfBr4, bonded to 4 Br, and to 3 O of the surface; counted from free HfBr4's Hf bonded to 4 Br; its sort is unchecked against measurements", "r²SCAN": -2.56, "HSE06": -2.56, "PBEsol": -2.58}], "agreement": {"margin": 0.1, "all methods": {"on_each_member's_sign": {"agree": 3, "disagree": 0}, "on_each_pair's_order": {"agree": 2, "disagree": 0, "too_close_to_tell": 1}}, "HSE06 against r²SCAN": {"on_each_member's_sign": {"agree": 3, "disagree": 0}, "on_each_pair's_order": {"agree": 2, "disagree": 0, "too_close_to_tell": 1}, "mean_difference": 0.0367, "mean_absolute_difference_as_percent_of_the_mean_size": 1.5, "mean_absolute_difference_in_changes_between_members_as_percent_of_their_mean_size": 32.1}, "PBEsol against r²SCAN": {"on_each_member's_sign": {"agree": 3, "disagree": 0}, "on_each_pair's_order": {"agree": 2, "disagree": 0, "too_close_to_tell": 1}, "mean_difference": -0.0233, "mean_absolute_difference_as_percent_of_the_mean_size": 1.0, "mean_absolute_difference_in_changes_between_members_as_percent_of_their_mean_size": 3.6}}}, {"quantity": "Br 3d5/2 binding energy from the clean face's vacuum level, in eV", "methods_and_checks": ["Plane-wave PAW DFT in VASP 6.6.1, as the difference of total energies with and without a core hole, corrected on a surface for the hole's periodic images. Each functional takes the same structure, which r²SCAN+rVV10 in our DFT code relaxed, mostly from a learned potential's proposal. Each element's binding energies are tied to one measured line, so the functionals' agreement on their size shows little, and it's their changes between members that test them. The runs have a frozen core, and on our test molecules r²SCAN's 2p shifts of Al, Si, P and S were on average 6 to 7% larger than all-electron PySCF's, by up to 0.6 eV, and some metals' were off by as large a share or more. A small shift whose initial- and final-state parts nearly cancel can be off by a larger one. A member with unlike atoms of an element gives the sort that its note names. Unless the quantity names an element, that atom can be of another element from one member to the next, as the one that binds comes first. Outside metals each face has its own zero, its vacuum level, so a change of binding energy between faces includes that of their potentials, and spectra wouldn't show it as it stands. Members can differ in their site and coverage, and their own records have the known errors."], "members": [{"member": "TiBr4", "note": "3d5/2 of Br in TiBr4, bonded to Ti; its sort is unchecked against measurements", "r²SCAN": 72.34, "HSE06": 72.37, "PBEsol": 72.42}, {"member": "ZrBr4", "note": "3d5/2 of Br in ZrBr4, bonded to Zr; its sort is unchecked against measurements", "r²SCAN": 72.37, "HSE06": 72.36, "PBEsol": 72.47}, {"member": "SnBr4", "note": "3d5/2 of Br in SnBr4, bonded to Sn; its own record has a doubt; its sort is unchecked against measurements. Its energy was slow to settle, probably as electrons drifted into a level that the hole pulls down, so every functional's value may include some or all of that transfer.", "r²SCAN": 73.62, "HSE06": 73.61, "PBEsol": 73.62}, {"member": "HfBr4", "note": "3d5/2 of Br in HfBr4, bonded to Hf; its sort is unchecked against measurements", "r²SCAN": 72.39, "HSE06": 72.37, "PBEsol": 72.49}], "agreement": {"margin": 0.1, "all methods": {"on_each_member's_sign": {"agree": 4, "disagree": 0}, "on_each_pair's_order": {"agree": 3, "disagree": 0, "too_close_to_tell": 3}}, "HSE06 against r²SCAN": {"on_each_member's_sign": {"agree": 4, "disagree": 0}, "on_each_pair's_order": {"agree": 3, "disagree": 0, "too_close_to_tell": 3}, "mean_difference": -0.0025, "mean_absolute_difference_as_percent_of_the_mean_size": 0.0, "mean_absolute_difference_in_changes_between_members_as_percent_of_their_mean_size": 3.9}, "PBEsol against r²SCAN": {"on_each_member's_sign": {"agree": 4, "disagree": 0}, "on_each_pair's_order": {"agree": 3, "disagree": 0, "too_close_to_tell": 3}, "mean_difference": 0.07, "mean_absolute_difference_as_percent_of_the_mean_size": 0.1, "mean_absolute_difference_in_changes_between_members_as_percent_of_their_mean_size": 8.3}}}, {"quantity": "shift from the substrate's own line, of a surface atom that the species has changed, in eV", "methods_and_checks": ["Plane-wave PAW DFT in VASP 6.6.1, as the difference of total energies with and without a core hole, corrected on a surface for the hole's periodic images. Each functional takes the same structure, which r²SCAN+rVV10 in our DFT code relaxed, mostly from a learned potential's proposal. Each element's binding energies are tied to one measured line, so the functionals' agreement on their size shows little, and it's their changes between members that test them. The runs have a frozen core, and on our test molecules r²SCAN's 2p shifts of Al, Si, P and S were on average 6 to 7% larger than all-electron PySCF's, by up to 0.6 eV, and some metals' were off by as large a share or more. A small shift whose initial- and final-state parts nearly cancel can be off by a larger one. A member with unlike atoms of an element gives the sort that its note names. Unless the quantity names an element, that atom can be of another element from one member to the next, as the one that binds comes first. Outside metals each face has its own zero, its vacuum level, so a change of binding energy between faces includes that of their potentials, and spectra wouldn't show it as it stands. Members can differ in their site and coverage, and their own records have the known errors."], "members": [{"member": "TiBr4", "note": "1s of surface O bonded to H and 2 Al, and to Ti of the species; its sort is unchecked against measurements", "r²SCAN": 1.74, "HSE06": 1.8, "PBEsol": 1.62}, {"member": "ZrBr4", "note": "1s of surface O bonded to H and 2 Al, and to Zr of the species; its sort is unchecked against measurements", "r²SCAN": 1.83, "HSE06": 1.87, "PBEsol": 1.7}, {"member": "SnBr4", "note": "1s of surface O bonded to H and Al, and to Sn of the species; its own record has a doubt; its sort is unchecked against measurements", "r²SCAN": 2.18, "HSE06": 2.2, "PBEsol": 2.01}, {"member": "HfBr4", "note": "1s of surface O bonded to H and 2 Al, and to Hf of the species; its sort is unchecked against measurements", "r²SCAN": 1.91, "HSE06": 1.94, "PBEsol": 1.77}], "agreement": {"margin": 0.1, "all methods": {"on_each_member's_sign": {"agree": 4, "disagree": 0}, "on_each_pair's_order": {"agree": 4, "disagree": 0, "too_close_to_tell": 2}}, "HSE06 against r²SCAN": {"on_each_member's_sign": {"agree": 4, "disagree": 0}, "on_each_pair's_order": {"agree": 4, "disagree": 0, "too_close_to_tell": 2}, "mean_difference": 0.0375, "mean_absolute_difference_as_percent_of_the_mean_size": 2.0, "mean_absolute_difference_in_changes_between_members_as_percent_of_their_mean_size": 9.3}, "PBEsol against r²SCAN": {"on_each_member's_sign": {"agree": 4, "disagree": 0}, "on_each_pair's_order": {"agree": 4, "disagree": 0, "too_close_to_tell": 2}, "mean_difference": -0.14, "mean_absolute_difference_as_percent_of_the_mean_size": 7.3, "mean_absolute_difference_in_changes_between_members_as_percent_of_their_mean_size": 11.4}}}]}